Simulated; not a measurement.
{"formula": "MnPd2Au5", "space_group": "Pbam", "property": "magnetocrystalline anisotropy and orbital moments", "method": {"name": "r²SCAN with spin–orbit coupling, in the projected form, by second variation, summed by tetrahedra, without the spins' canting", "program": "dft", "known_error": "On 20 ferromagnetic metals in our tests, given their measured structures and orders, it had the measured easy direction for 16 and the anisotropy constant within a factor of two for 10, but another order can reverse its sign. r²SCAN has no unique form for spins that can tilt. On 60 random magnets with small cells, in the DFT code but with smearing, older PAW data and coarser k-meshes, the spin–orbit part in its multicollinear form, which we trust less, differed from the projected form's by a median of 21%, and had the other sign for 6."}, "notes": ["These values belong to the calculated collinear order, which may well not be the real one, and another order would have others.", "With so heavy an element, second variation can be a third off a self-consistent result.", "The anisotropy is for 0 K, and includes the dipolar energy. We haven't tested the orbital moments against measurements.", "An element's sites are numbered as they come in the structure.", "The remaining notes are on the crystal's structure and ground state.", "r²SCAN can give a metal moments that are too large, or that the real one lacks, and can choose the wrong order."], "structure": {"cell": {"a": 5.734, "b": 11.454, "c": 4.033}, "sites": [["Mn", "2a", 0, 0, 0], ["Pd", "4h", 0.2488, 0.1221, 0.5], ["Au", "2c", 0, 0.5, 0], ["Au", "4g", 0.0034, 0.2451, 0], ["Au", "4h", 0.2463, 0.8772, 0.5]], "relaxed_in": "r²SCAN", "starting_structure": "a calculated one from the Open Quantum Materials Database"}, "values": {"anisotropy_constant_MJ_per_m3": 0.71, "anisotropy_energy_meV_per_magnetic_atom": 0.58, "easy_axis": "c", "direction_is_clear_of_the_k_point_error": true, "orbital_moments_μB": {"spins along c": {"Mn": 0.011, "Pd": 0.006, "Au1": 0.014, "Au2": 0.01, "Au3": 0.01}, "spins along a": {"Mn": 0.015, "Pd": 0.002, "Au1": 0.012, "Au2": 0.013, "Au3": 0.01}}}, "ground_state": {"method": "r²SCAN", "program": "dft", "energy_above_hull_meV_per_atom": 0, "magnetic_order": "antiferromagnetic"}, "notes_on_the_results": {"notes": ["In the calculated order, spins are parallel out to 5.73 Å, and opposed in all of the Mn–Mn pairs at 6.40 Å and in none at 7.01 Å. The real crystal's pattern can be another.", "Spin–orbit coupling is added to the collinear state by second variation. In r²SCAN the spin moments within atomic spheres are Mn ±4.33, Pd ±0.07, Au1 ±0.04, Au2 ±0.04, Au3 ±0.03 μB.", "The easiest direction is c. Spins along a cost 0.58 meV per magnetic atom more, and along b, the hardest, 0.59. The barrier between the first two is K = 0.71 MJ/m³, to within about 0.03 from the k-points and how they are summed.", "In meV per magnetic atom, the energy along a less that along c is made of +0.52 from spin–orbit coupling in second variation with smearing, +0.03 from removing the smearing and +0.03 from the dipolar fields between the atoms (without a sample's shape). Half the change in each element's spin–orbit energy is Mn −0.04, Pd −0.01, Au +0.50. That splits what two elements cause together equally between them, and would add up to the first part if second order were exact.", "Orbital moments are means over a site's atoms, projected on orthogonalised (Löwdin) atomic orbitals, in second variation, and positive where parallel to the atom's spin.", "The dipolar part is summed over the spin density of the run without spin–orbit coupling. It leaves out each atom's field on itself, taking an atom to be all the points that lie nearest to it.", "In its projected form, r²SCAN sees the spin density only along the direction that is being tested, so a tilt of the spins away from that direction has no exchange field. Symmetry lets the spins cant when they lie along some of these directions. The projected form leaves out the energy of that canting, which can exceed the whole anisotropy, and reverse its sign.", "The finest k-mesh has 1,440 points. The directions' energies are summed on it by tetrahedra, which have no smearing but converge more slowly with the k-mesh. The density, the spin and orbital moments and the elements' shares have a Gaussian smearing of 0.1 eV. The PAW data and the cutoff, of 528 eV, are the defaults of the DFT code."]}, "run_times": {"this_property": ["r²SCAN single point (16 atoms, 180 k-points, spin-polarised): 29 s on 8 vCPUs (Intel Xeon).", "NumPy and SciPy, dipolar sum over the spin density: 5 s on 8 vCPUs (Intel Xeon).", "r²SCAN single point with force-theorem magnetic anisotropy, continued from the converged state (16 atoms, 180 k-points, 1,440-point k-mesh for the non-self-consistent bands, spin-polarised): 6.6 min on 8 vCPUs (Intel Xeon).", "Together these used 58 vCPU-minutes."]}}